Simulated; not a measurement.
{"formula": "LaIrSn2", "space_group": "Immm", "property": "electric field gradients and quadrupole couplings", "method": {"name": "r²SCAN", "program": "dft", "known_error": "These runs use's own PAW data, which differ from the ground state's."}, "notes": ["The gradients are for atoms at rest. Vzz is the tensor's principal value of largest size. A coupling is the size of eQVzz/h, for the isotope's tabulated quadrupole moment Q (Stone, IAEA, INDC(NDS)-0833, 2021). A site's number counts its element's sites in the structure's order.", "Spin–orbit coupling is left out, which can move the gradients at and beside Ir and Sn. In our tests it moved some heavy elements' by next to nothing, and Bi's in Bi₂Se₃ by over half."], "caution": "Some of these results are doubtful; see the notes after them.", "values": {"sites": {"La1": {"Vzz_1e21_V_per_m2": 9.61, "asymmetry": 0.76, "isotope": "139La", "quadrupole_coupling_size_MHz": 47.9, "highest_NQR_line_MHz": 9.63}, "La2": {"Vzz_1e21_V_per_m2": -4.04, "asymmetry": 0.3, "isotope": "139La", "quadrupole_coupling_size_MHz": 20.1, "highest_NQR_line_MHz": 4.27}, "Ir": {"Vzz_1e21_V_per_m2": 14.5, "asymmetry": 0.97, "isotope": "191Ir", "quadrupole_coupling_size_MHz": 286, "highest_NQR_line_MHz": 164}, "Sn1": {"Vzz_1e21_V_per_m2": -24.3, "asymmetry": 0.48}, "Sn2": {"Vzz_1e21_V_per_m2": -11.0, "asymmetry": 0.64}, "Sn3": {"Vzz_1e21_V_per_m2": 19.2, "asymmetry": 0.14}}}, "structure": {"cell": {"a": 4.682, "b": 9.68, "c": 17.301}, "sites": [["La", "4g", 0, 0.235, 0], ["La", "4i", 0, 0, 0.209], ["Ir", "8l", 0, 0.2502, 0.3535], ["Sn", "4i", 0, 0, 0.4164], ["Sn", "4j", 0.5, 0, 0.081], ["Sn", "8l", 0, 0.339, 0.1984]], "relaxed_in": "r²SCAN", "starting_structure": "a calculated one from the Alexandria database"}, "ground_state": {"method": "r²SCAN", "program": "dft", "energy_above_hull_meV_per_atom": 0, "magnetic_order": "none"}, "notes_on_the_results": {"notes": ["By Löwdin's projections in the DFT code, Ir's d orbitals hold 8.19 electrons, and dxy + dx²−y² − (dxz + dyz)/2 − dz² is −0.01, with z along the axis of Vzz. These counts move charge from anions to cations, so they compare only between sites with like neighbours, and to about 0.03 electron. A positive imbalance makes Vzz more positive, but uneven p orbitals, which aren't counted, often outweigh it.", "The gradient at Ir is less sure than the known error says.", "At La1, La2, Sn1, Sn2 and Sn3, a coarser mesh of k-points may change the gradient by up to a quarter, or by 0.04 × 10²¹ V/m² where it is small.", "Where the asymmetry is near 1, Vzz's sign and axis say little."]}, "run_times": {"this_property": ["r²SCAN single point with electric field gradients (16 atoms, 540 k-points): 2.6 min on 4 vCPUs (Intel Xeon).", "r²SCAN single point with electric field gradients on a coarser k-mesh as a check (16 atoms, 225 k-points): 36 s on 4 vCPUs (Intel Xeon).", "r²SCAN single point (16 atoms, 225 k-points): 14 s on 16 vCPUs (AMD EPYC).", "Together these used 17 vCPU-minutes."]}}